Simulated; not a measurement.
{"formula": "ZnSiAsP", "space_group": "I2_12_12_1", "property": "surface energy and band edges", "of": {"face": "(1 1 0)", "terminations": ["ZnSiAs2, with ZnSiP2 at 1.94 Å beneath it as cut", "ZnSiP2, with ZnSiAs2 at 1.94 Å beneath it as cut"]}, "method": {"name": "r²SCAN on a slab, with HSE06 for the band edges that are marked so", "program": "dft", "known_error": "In our tests on ten faces, ionisation energies were on average 0.4 eV off in HSE06 and 0.8 in r²SCAN, and up to 1.1 and 1.7 too low (MgO), and seven faces' affinities 0.3 and 0.4 eV off on average, and up to 0.9 and 1.2; the surface energy is untested."}, "notes": ["The band edges are the crystal's own, and leave out the face's states in the gap, which either side may hold.", "The cut breaks 2.4 Si–As (2.35 Å), 2.4 Si–P (2.27 Å), 2.4 Zn–As (2.44 Å) and 2.4 Zn–P (2.38 Å) bonds per nm², for the two new faces together.", "The slab's two sides differ, so its energy and stress are their means, and any pair of numbers is in the order of the terminations.", "The slab is bare and stoichiometric. A learned potential (PET-OMat) chose its cut and starting positions, from which r²SCAN relaxed it, with its middle held. A reconstruction may have been missed.", "The remaining notes are on the crystal's structure and ground state.", "The gap in r²SCAN is typically 20 to 30% too narrow, by our tests."], "values": {"mean_surface_energy_J_per_m2": 0.86, "ionisation_energy_eV": [5.39, 5.42], "electron_affinity_eV": [3.99, 4.01], "ionisation_energy_hse06_eV": [5.63, 5.65], "electron_affinity_hse06_eV": [3.82, 3.84], "empty_surface_states_below_conduction_bottom_eV": 0.59, "mean_tensile_surface_stress_averaged_over_directions_N_per_m": 0.8, "outer_atoms_move_out_from_slab_middle_A": [{"As": {"least": 0.15, "greatest": 0.41}, "Zn": -0.46, "Si": -0.48}, {"P": {"least": 0.06, "greatest": 0.25}, "Zn": -0.35, "Si": -0.43}]}, "structure": {"cell": {"a": 5.471, "b": 5.509, "c": 10.694}, "sites": [["Zn", "4c", 0, 0.25, 0.1175], ["Si", "4c", 0, 0.25, 0.6213], ["As", "4a", 0.26, 0, 0.25], ["P", "4b", 0.25, 0.5197, 0]], "relaxed_in": "r²SCAN", "starting_structure": "a calculated one from the Materials Project", "slab": {"atoms": 40, "thickness_A": 19.4, "surface_cell": {"a": 6.61, "b": 6.61, "gamma": 108.0}}}, "ground_state": {"method": "r²SCAN", "program": "dft", "energy_above_hull_meV_per_atom": 8, "magnetic_order": "none"}, "run_times": {"this_property": ["The learned potential PET-OMat, first guess at the structure, which DFT may not use (8 atoms): 13 s on 4 vCPUs (AMD EPYC).", "The learned potential PET-OMat, screening and relaxations of candidate slabs, 3 runs (at most 128 atoms): from 49 s (1 face) to 3.4 min (14 faces) on 16 vCPUs (Intel Xeon), summing to 5.2 min.", "r²SCAN single point, 14 runs: from 16 s (24 atoms, 16 k-points, cell with vacuum) to 2.1 min (40 atoms, 81 k-points, cell with vacuum) on 16 vCPUs (AMD EPYC), summing to 10 min.", "r²SCAN single point, 5 runs: from 12 s (8 atoms, 112 k-points) to 37 s (48 atoms, 3 k-points, cell with vacuum) on 4 vCPUs (AMD EPYC), summing to 1.8 min.", "r²SCAN relaxation in a fixed cell, 6 runs (cell with vacuum): from 23 s (24 atoms, 9 k-points, 6 steps) to 78 s (64 atoms, 12 k-points, 5 steps) on 16 vCPUs (AMD EPYC), summing to 5.0 min.", "r²SCAN single point with band energies, 3 runs (cell with vacuum): from 50 s (40 atoms, 16 k-points, bands at 20 k-points) to 2.4 min (80 atoms, 8 k-points, bands at 18 k-points) on 16 vCPUs (AMD EPYC), summing to 5.2 min.", "r²SCAN single point with band energies, 2 runs (8 atoms, bands at 1 k-point): 7 s (48 k-points) and 9 s (5×5×5 k-mesh) on 4 vCPUs (AMD EPYC).", "HSE06 single point with band energies (8 atoms, 5×5×5 k-mesh, bands at 3 k-points): 35 s on 16 vCPUs (AMD EPYC).", "HSE06 single point, 3 runs (cell with vacuum): from 2.4 min (24 atoms, 4 k-points) to 20 min (48 atoms, 6 k-points) on 16 vCPUs (AMD EPYC), summing to 32 min.", "Together these used 16 vCPU-hours.", "These runs were for 4 cuts of its faces together."]}}